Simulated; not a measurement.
{"property": "adsorption energy", "adsorbate": "Si2Cl6", "adsorbate_name": "hexachlorodisilane", "adsorbate_formula": "Cl6Si2", "surface": "bare NiSi(010), in the setting Pnma, whose b is the shortest axis", "series": ["Adsorption of Si2Cl6 on bare silicides and aluminides, changing the compound"], "definition": "The energy of the slab with one adsorbate, less those of the relaxed clean slab and the free adsorbate, so that a negative one means binding. It has no zero-point, thermal or spin–orbit term.", "method": "Plane-wave PAW DFT, with a dipole correction and Gaussian smearing of 0.2 eV, extrapolated to none. r²SCAN+rVV10 relaxed the slabs at a cutoff of 570 eV with a shifted 2×2 mesh, and their energies are single points with a shifted 3×3 mesh. rev-vdW-DF2 and vdW-DF2 each relaxed the lowest structure and its references again, with no search of its own (so a looser form may be lower in it) and with the slab scaled to its own lattice, at 510 eV (570 for vdW-DF2). The free adsorbate is in a box, at Γ with 0.01 eV of smearing. The DFT code's cutoffs are the middle of a smooth edge, and its single points have its search for lower electronic states. The slab's runs have no spin.", "slab": "The slab was cut from the bulk crystal, with 5 atomic layers. The lowest 2 are held at the bulk's places. Its cell has 40 Ni and 40 Si, and one adsorbate on one side, which is 0.89 per nm².", "search": "The learned potential PET-MAD with D3 and another learned potential proposed poses from 240 starts and 48 further moves. DFT took a few steps in 13 trials, and went on to relax 4. The search was for the whole molecule, and didn't look for its reactions, whose products may lie much lower. Starts were put in contact, so a barrier may lie between the gas and a structure here.", "known_errors": "This sort of face wasn't checked against measurements. On others r²SCAN+rVV10 mostly bound small adsorbates too strongly, with mean errors of 23% for atoms, radicals and CO on bare metals, 31% for other molecules there and 41% on bare conducting compounds. Against the RPA on its own structures, on Cu, Ru, Mo and TiN, r²SCAN+rVV10 bound molecules more strongly by 0.42 eV on average (44%, in 38 cases), and atoms and radicals by 0.45 eV (12%, in 17). rev-vdW-DF2 did so by 21% and 13%. In 70 random cases, two searches that were at least as thorough as this one differed by over 0.05 eV in five (by up to 1.2 eV, or about 50%), and in a sixth only one of them found a minimum with the molecule whole. So a lower structure is missed in a few per cent or more. In 25 cases, 1.3 to 2 times the area moved the energy by 0.02 eV on average (1%), and 0.19 at most. On ten metallic faces two more held layers moved CO's and O's energies by 0.06 eV on average (2%), and by 0.13 at most.", "notes": ["This five-layer slab takes a (1×2) distortion of up to 0.5 Å, which is calculated and not a measured one, and an adsorbate can change it.", "The energies here count from a higher, metastable form."], "doubts": ["Some of these results are doubtful; see the notes after them."], "adsorption_energy_eV": {"r²SCAN+rVV10": -0.79, "rev-vdW-DF2": -0.62, "vdW-DF2": -0.5}, "agreement": "The 3 functionals agree on the sign. They span 0.29 eV, or 37% of r²SCAN+rVV10's value.", "lower_product_from_another_start": {"about": "So in r²SCAN+rVV10 the whole adsorbate is at best metastable. The barrier to this wasn't calculated and may be high, and other products may lie lower.", "binding": "It is split into Cl4Si2 (bonded to the surface's Ni and Si) and 2 × Cl (bonded to the surface's Si). Within the adsorbate 2 Si–Cl bonds opened. Within the slab 4 Ni–Si bonds opened.", "energy_from_the_same_zero_eV": {"r²SCAN+rVV10": -2.79, "rev-vdW-DF2": -2.66, "vdW-DF2": -1.74}}, "log10_of_the_desorption_rate_per_s": {"about": "Only an estimate, which takes the binding energy for the barrier. Its prefactor of 1e16 per second is assumed, and could be off by two or three powers of ten. Each 0.1 eV of error in the energy is about another, and r²SCAN+rVV10 mostly binds too strongly, so the true rate is probably higher, and may lie outside the range. A reaction may come first.", "150 °C": {"r²SCAN+rVV10": 7, "range_over_the_functionals": [7, 10]}, "300 °C": {"r²SCAN+rVV10": 9, "range_over_the_functionals": [9, 12]}}, "in_r²SCAN+rVV10": {"geometry": {"about": "A bond here is a distance within 0.4 Å of the sum of two covalent radii, or 0.3 Å with H.", "binding": "1 of its Cl is bonded to 1 Ni of the surface.", "bonds_to_the_surface": {"adsorbate Cl (which had bonds to 1 Si) to surface Ni": {"ang": [2.56], "bond_index_ICOBI": [0.1]}}, "height_of_its_lowest_Cl_over_the_outermost_Ni_and_Si_ang": 2.61, "its_most_changed_bonds_free_and_adsorbed_ang": {"Si–Cl": [[2.034, 2.068], [2.033, 2.052], [2.033, 2.026], [2.033, 2.035]], "Si–Si": [[2.327, 2.357]]}, "largest_move_in_the_slab_but_for_H_ang": {"Ni": 0.17}, "shortest_distance_to_its_periodic_images_ang": 5.27}, "parts_of_the_energy_eV": {"straining_the_slab": 0.06, "straining_the_adsorbate": 0.09, "between_its_periodic_images_without_the_slab": -0.01, "joining_the_two_in_those_shapes": -0.93}, "rVV10's_term_within_the_whole_eV": -0.6, "bader_charges_e": {"net_on_the_adsorbate's_atoms": -0.07, "at_its_closest_bonds_before_and_after": {"adsorbate Cl (which had bonds to 1 Si)": [-0.76, -0.76], "surface Ni": [-0.53, -0.38]}}, "dipole_of_the_free_adsorbate_debye": 0.0, "work_function_clean_and_covered_eV": [4.81, 4.27], "d_band_centre_of_the_clean_site_from_the_fermi_level_eV": {"Ni": -1.97}, "other_relaxed_structures": [{"binding": "1 of its Cl is bonded to 1 Ni of the surface.", "closest_bonds": ["adsorbate Cl (which had bonds to 1 Si) to surface Ni, 2.59 Å"], "energy_from_the_same_zero_eV": -0.76}], "structure": {"about": "In Å, from the slab's nearest atom, with z along the outward normal.", "cell_ang": [[10.179, 0.0, 0.0], [0.0, 11.095, 0.0], [0.0, 0.0, 28.0]], "adsorbate": ["Si 2.91 0.28 3.72", "Cl 0.12 1.74 5.41", "Si 0.90 1.50 3.54", "Cl 1.26 3.32 2.72", "Cl -0.55 0.51 2.45", "Cl 3.56 0.48 5.64", "Cl 2.58 -1.68 3.33", "Cl 4.38 1.03 2.51"], "nearest_atoms_of_the_slab": ["Ni 0.00 0.00 0.00", "Ni 5.08 0.02 -0.06", "Si 1.69 1.45 -0.25", "Ni -2.52 -0.71 -0.24", "Si 6.79 1.46 -0.19", "Si -0.86 4.24 -0.14", "Ni 2.58 -0.70 -0.26", "Si -0.74 -2.23 -0.17", "Si 1.84 -3.22 -0.16", "Ni 2.54 5.65 -0.14"]}}, "as_the_other_functionals_relaxed_it": {"rev-vdW-DF2": {"lattice_longer_by_percent": 0.9, "binding": "Its Cl is near enough to the surface's Ni for a long or partial bond. Within the slab 3 Ni–Si bonds formed.", "distance_from_its_Cl_to_Ni_ang": 2.72, "clean_slab's_largest_move_from_r²SCAN+rVV10's_scaled_one_ang": 0.5}, "vdW-DF2": {"lattice_longer_by_percent": 4.0, "binding": "No atom of it is within bonding distance of the surface, and it has no ordinary hydrogen bond.", "distance_from_its_Cl_to_Ni_ang": 3.68, "clean_slab's_largest_move_from_r²SCAN+rVV10's_scaled_one_ang": 0.5}}, "orbital_levels_from_the_vacuum_eV": {"about": "An empty level within 1.2 eV of the vacuum is left out.", "r²SCAN+rVV10": {"free_adsorbate": {"highest_filled": -7.79, "lowest_empty": -1.72}}}, "notes_on_the_results": {"doubts": ["In rev-vdW-DF2 an atom of the slab far from the adsorbate moved by 0.4 Å, so that value may depend on the size of the cell, and compare two forms of the slab."]}, "runs_below": "They are those on the slab with its adsorbate, and any that ran out of memory. The references' had like inputs, and are left out with their warnings. The first steps were stopped after six on purpose, which the DFT code can call a failure.", "run_times": ["relaxations with a learned potential, and not DFT (88 atoms): 29 s on one shared H100.", "search for poses with the learned potential PET-MAD-S 1.6.0 and D3 (88 atoms): 1,247 s on 16 vCPUs (Intel Xeon).", "r²SCAN+rVV10 first steps from several poses in the DFT code, 4 runs (88 atoms): 401 to 945 s each on 8 vCPUs (AMD EPYC, Intel Xeon).", "r²SCAN+rVV10 relaxation, 4 runs (88 atoms): 95 to 391 s each on 8 vCPUs (AMD EPYC).", "run in the DFT code that needed more memory: 456 s on 8 vCPUs (AMD EPYC).", "r²SCAN+rVV10 single point (88 atoms): 318 s on 16 vCPUs (AMD EPYC).", "r²SCAN+rVV10 single point, 2 runs (88 atoms): 556 to 1,178 s each on 8 vCPUs (Intel Xeon).", "rev-vdW-DF2 relaxation, 2 runs (88 atoms): 193 to 313 s each on 8 vCPUs (AMD EPYC, Intel Xeon).", "rev-vdW-DF2 single point, 2 runs (88 atoms): 69 to 79 s each on 8 vCPUs (AMD EPYC).", "vdW-DF2 relaxation, 2 runs (88 atoms): 316 to 375 s each on 8 vCPUs (AMD EPYC, Intel Xeon).", "vdW-DF2 single point, 2 runs (88 atoms): 106 to 145 s each on 8 vCPUs (AMD EPYC, Intel Xeon)."]}